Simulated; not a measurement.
{"formula": "Pd5Se", "space_group": "C2/m", "property": "surface energy and work function", "of": {"face": "(2 1 -1)", "termination": "Pd, with Pd3Se at 0.18 Å beneath it as cut"}, "method": {"name": "r²SCAN on a slab", "program": "dft", "known_error": "In our r²SCAN tests, work functions were 0.2 eV too low on average and up to 0.7 (37 faces of 16 crystals), and five elements' mean surface energies within 21% of measurement; compounds' are untested."}, "notes": ["The surface stress is rough: in our test on one face of a metal, it went from 0.8 to 1.9 N/m with the mesh and the thickness.", "The cut breaks 40.1 Pd–Pd (2.67 to 3.06 Å) and 13.4 Pd–Se (2.46 to 2.72 Å) bonds per nm², for the two new faces together.", "The slab is bare and stoichiometric. A learned potential (PET-OMat) chose its cut and starting positions, from which r²SCAN relaxed it. A reconstruction may have been missed, and no other thickness was tried."], "caution": "Some of these results are doubtful; see the notes after them.", "structure": {"cell": {"a": 9.22, "b": 4.381, "c": 5.435, "beta": 122.8}, "sites": [["Pd", "2a", 0, 0, 0], ["Pd", "4i", 0.3076, 0, 0.6737], ["Pd", "4i", 0.3586, 0, 0.2065], ["Se", "2c", 0, 0, 0.5]], "relaxed_in": "r²SCAN", "starting_structure": "a calculated one from the Alexandria database", "slab": {"atoms": 42, "thickness_A": 10.8, "surface_cell": {"a": 6.98, "b": 8.91, "gamma": 105.7}}}, "values": {"surface_energy_J_per_m2": 0.85, "work_function_eV": 5.02, "tensile_surface_stress_averaged_over_directions_N_per_m": 1.5, "outer_atoms_move_out_from_slab_middle_A": {"Pd": -0.07}}, "ground_state": {"method": "r²SCAN", "program": "dft", "energy_above_hull_meV_per_atom": 48, "magnetic_order": "none"}, "notes_on_the_results": {"notes": ["Relaxing forms new Pd–Se bonds of 2.40 Å in place of severed ones.", "It moves Pd atoms by up to 2.5 Å, so the values are of a face that has rearranged, and may no longer end as it was cut."]}, "run_times": {"this_property": ["The learned potential PET-OMat, first guess at the structure, which DFT may not use (6 atoms): 10 s on 4 vCPUs (AMD EPYC).", "The learned potential PET-OMat, screening and relaxations of candidate slabs, 3 runs (at most 112 atoms): from 42 s (1 face) to 7.0 min (15 faces) on 16 vCPUs, summing to 8.7 min.", "r²SCAN relaxation in a fixed cell (42 atoms, 30 k-points, cell with vacuum, 6 steps): 7 s on one H100 GPU.", "r²SCAN relaxation in a fixed cell, 3 runs (cell with vacuum): from 40 s (18 atoms, 81 k-points, 5 steps) to 2.0 min (36 atoms, 40 k-points, 6 steps) on 16 vCPUs (AMD EPYC), summing to 3.4 min.", "r²SCAN single point (42 atoms, 56 k-points, cell with vacuum): 6 s on one H100 GPU.", "r²SCAN single point (6 atoms, 2,408 k-points): 4.0 min on 4 vCPUs (Intel Xeon Platinum 8488C).", "r²SCAN single point, 6 runs: from 24 s (6 atoms, 2,100 k-points) to 90 s (36 atoms, 77 k-points, cell with vacuum) on 16 vCPUs (AMD EPYC), summing to 5.0 min.", "Together these used 4.8 vCPU-hours and 13 s of an H100.", "These runs were for 4 cuts of its faces together."]}}